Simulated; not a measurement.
{"formula": "MgTi2O5", "space_group": "C2/c", "property": "effective masses", "method": {"name": "r²SCAN without spin–orbit coupling or phonons, as the bare bands' conductivity masses, averaged over each edge's carriers at 300 K", "program": "The DFT code and BoltzTraP2 26.3.1", "known_error": "In our tests against HSE06 with spin–orbit coupling, r²SCAN's mean masses were 8% off for the electrons of 12 semiconductors and 13% off for the holes of nine, which were mostly too light."}, "notes": ["A carrier's mass is the harmonic mean over directions.", "The distance to the next band is the least at one k-point, among the states within 0.1 eV of the edge.", "Coordinates of k are in the reciprocal axes of the conventional cell.", "The remaining notes are on the crystal's structure and ground state.", "In a wide-gap oxide of Ti, V, Nb, Ta, Mo or W, the gap in r²SCAN is typically 0 to 15% below the measured edge of absorption, by our tests."], "values": {"electron_mass_mₑ": 2.8, "electron_masses_by_direction_mₑ": {"at 15° from c": 1.4, "along b": 4.9, "at 15° from the normal to the bc plane": 5.2}, "electron_density_of_states_mass_mₑ": 5.5, "effective_density_of_conduction_states_at_300_K_per_cm3": 3.2e+20, "conduction_bottom_at": "zone-boundary point k = (0.5, 0.5, −0.5)", "distance_to_the_next_conduction_band_eV": 0.0, "hole_mass_mₑ": 2.7, "hole_masses_by_direction_mₑ": {"at 6° from the normal to the ab plane": 1.4, "at 6° from a": 4.4, "along b": 5.7}, "hole_density_of_states_mass_mₑ": 4.8, "effective_density_of_valence_states_at_300_K_per_cm3": 2.6e+20, "valence_top_at": "near k = (0.89, 0, −0.6)", "distance_to_the_next_valence_band_eV": 0.0}, "structure": {"cell": {"a": 10.004, "b": 5.124, "c": 7, "beta": 110.33}, "sites": [["Mg", "4a", 0, 0, 0], ["Ti", "8f", 0.1343, 0.4843, 0.2216], ["O", "4e", 0, 0.2171, 0.25], ["O", "8f", 0.0864, 0.3518, 0.9458], ["O", "8f", 0.1942, 0.173, 0.6638]], "relaxed_in": "r²SCAN", "starting_structure": "a calculated one from the Open Quantum Materials Database"}, "ground_state": {"method": "r²SCAN", "program": "dft", "energy_above_hull_meV_per_atom": 23, "magnetic_order": "none"}, "notes_on_the_results": {"notes": ["The remaining notes are on the crystal's structure and ground state.", "The crystal lies 23 meV per atom above another structure of this formula, one from the Materials Project in space group Cmcm."]}, "run_times": {"this_property": ["r²SCAN single point with band energies, 5 runs (16 atoms, 72 k-points): from 9 s (bands at 93 k-points) to 15 s (bands at 320 k-points) on 16 vCPUs (AMD EPYC), summing to 63 s.", "BoltzTraP2, band interpolation and Boltzmann transport (16 atoms, 8 bands, 606 irreducible k-points): 9 s on 4 vCPUs (Intel Xeon).", "Together these used 17 vCPU-minutes."]}}